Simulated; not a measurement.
{"material": "amorphous SiO₂/largely crystalline HfO₂ with an oxide layer of 50% Ra and 50% Zr, at 10.9×10¹⁴ cations/cm²", "family": "thinner and thicker dipole layers between amorphous silica and largely crystalline hafnia", "design": {"dopant": "Ra", "codopant": "Zr", "share": 50, "cations": 12}, "added_cations_1e14_per_cm2": {"Ra": 5.44, "Zr": 5.44}, "method": "Learned potentials made this structure. NEP89 quenched the two films, and PET-MAD relaxed them, and then, with every mass set to 25 u, melted the middle of the stack at 5000 K, held it at 3200 K for 4.5 ps, cooled it to 1400 K in 9 ps and then to 100 K, and relaxed it. r²SCAN at 500 eV (PAW, Γ point, dipole correction) then relaxed it for up to 12 steps, towards 0.12 eV/Å. Atoms tagged 0 stayed where the potentials put them, and those tagged 2 moved as one body. The undoped stacks' and crystalline oxides' values were calculated beforehand in the DFT code, with the same PAW files. A threshold shift is the vacuum step of a blank, which is the same stack with a layer of HfO₂, less this stack's. The blank's layer has as many cations as this one. What HSE06 adds to the blank is taken from a blank with eight. No cell was tested for whether bonds still join the silica to the hafnia.", "check_against_measurements": "At this dose the method failed its check. With La, Al and Y, mean shifts from the blank were 0.37 V off, where predicting no shift gives 0.29, though the three came out in the measured order. From the stack with no layer, which wasn't the check's zero, they were 0.20 V off. The measured values were interpolated or scaled from other doses, and the other elements and quantities are unchecked at this one. No measured shift was compared for Ra. No measured shift was compared for Zr.", "limits": "There is no silicon channel, gate metal or fixed charge, and the layer was put at the interface by hand. The potentials have no explicit long-range electrostatics. PET-MAD's energies favour large dipoles more than r²SCAN's do, so it probably exaggerates differences between layers. The slab's free faces can set its gap. The melt's height is fixed by an assumed volume for each oxide, which the added thickness mostly repeats.", "note": "This is one small glass. Its step scatters from glass to glass by 0.6 to 1.2 V, depending on the layer, so only the mean of many is a prediction. A state's shares are as the DFT code divides it among the atoms, and another division would give other shares.", "zero_of_the_shifts": "The blank only adds HfO₂ to HfO₂, which should shift nothing, yet its vacuum step lies 0.41 ± 0.05 V from that of the stack with no layer, for an unknown cause. So the zero of these shifts is unsure by about that much, and those from the blank were mostly more negative than the measured ones.", "threshold_shift_of_all_cells_V": {"mean": -0.946, "standard_error": 0.072, "cells": 127, "mean_from_the_stack_with_no_layer": -0.534}, "r2SCAN": {"vacuum_step_hafnia_less_silica_eV": -2.889, "slab_gap_eV": 2.803, "highest_filled_state_shares": {"O": 0.93, "Si": 0.04, "Hf": 0.0, "Zr": 0.0, "Ra": 0.03}, "lowest_empty_state_shares": {"O": 0.39, "Si": 0.0, "Hf": 0.6, "Zr": 0.0, "Ra": 0.0}, "threshold_shift_V": 0.803, "largest_force_left_eV_per_angstrom": 0.165, "dopants": {"Ra": {"effective_coordination_number": 5.39, "oxygen_bond_angstrom": 2.783, "share_of_its_oxygens_on_Si": 0.53, "share_of_its_oxygens_on_Hf": 0.33}, "Zr": {"effective_coordination_number": 5.2, "oxygen_bond_angstrom": 2.08, "share_of_its_oxygens_on_Si": 0.33, "share_of_its_oxygens_on_Hf": 0.42}}, "Si_O_Si_bridges": 41, "oxygens_on_one_Si": 14, "O_O_bonds": 0}, "structure_from_the_learned_potentials": {"cell_angstrom": [10.5, 10.5, 31.0], "elements": "O O Si O Si O O O O O Si Si O O O O O O O Si O O Si O O O O O Si O O O O Si O Si O Si O O Si O O O Si O O O Si O Si Si Si Si Si O O O O O O O O O Si Si Si Si O Si O Si O O O Hf O O O O O O O Hf Hf O O O O O Hf Hf O O O O O O Hf Hf O O Hf O Hf O O Hf Hf O Hf Hf O O Hf O Hf O O Hf O O O O O O Hf O Hf O O Hf O O O Hf O Hf Hf O O Hf Hf O Zr O O Ra O O O O O O O Zr O Ra Ra O Ra O Zr O Ra O O Zr O O Zr Ra O Zr", "tags": "111011001000011111000100110010101011101010011011010000000011000001111111212212121112222111212211112111111221122112221222212122221122111211222112111111111111111111111111111111", "positions_angstrom": [[2.32, 8.266, 13.498], [10.046, 4.347, 9.191], [1.324, 0.7, 9.204], [2.556, 7.418, 8.629], [9.577, 2.571, 12.003], [7.523, 1.896, 18.185], [2.048, 0.667, 7.802], [3.734, 3.728, 5.868], [1.319, 9.662, 9.722], [0.396, 8.59, 7.584], [4.088, 7.032, 8.279], [5.14, 9.681, 6.75], [4.251, 5.845, 7.191], [0.595, 2.003, 12.107], [9.096, 2.348, 13.546], [8.679, 6.365, 10.551], [0.454, 7.314, 10.034], [0.235, 7.31, 14.926], [7.866, 5.01, 7.479], [4.957, 4.532, 6.553], [5.914, 10.472, 7.951], [10.361, 1.383, 8.999], [1.022, 4.642, 8.442], [4.654, 8.32, 7.489], [8.225, 10.468, 9.201], [2.257, 1.536, 10.239], [7.579, 8.41, 7.78], [7.849, 2.363, 8.219], [10.39, 6.036, 13.956], [9.134, 9.117, 5.708], [9.12, 5.337, 14.706], [1.551, 3.405, 7.53], [7.432, 4.247, 9.849], [1.189, 8.236, 8.932], [4.549, 9.619, 13.871], [9.776, 7.397, 11.154], [3.924, 8.702, 11.376], [7.139, 3.821, 8.299], [9.252, 8.801, 11.582], [9.204, 5.132, 5.336], [1.438, 8.439, 14.886], [6.347, 9.361, 5.674], [3.873, 10.435, 6.076], [2.11, 4.916, 9.539], [3.398, 9.334, 12.779], [7.524, 7.031, 5.593], [5.825, 7.168, 12.251], [8.662, 1.805, 10.897], [2.306, 0.413, 6.218], [3.13, 2.739, 12.557], [7.704, 5.474, 5.931], [7.001, 9.549, 8.774], [0.225, 5.644, 5.724], [2.143, 3.384, 5.988], [7.676, 8.526, 6.155], [5.615, 3.677, 7.77], [6.231, 4.824, 5.524], [2.024, 1.841, 5.485], [4.82, 6.818, 9.732], [6.271, 2.784, 16.09], [0.423, 7.21, 5.268], [0.58, 5.734, 7.318], [1.295, 9.807, 5.553], [1.266, 4.502, 5.159], [0.193, 8.676, 5.993], [5.329, 7.887, 10.921], [8.913, 4.805, 10.256], [8.77, 1.462, 9.272], [6.332, 8.917, 10.131], [7.437, 1.739, 16.483], [2.534, 0.204, 12.54], [2.188, 1.662, 11.851], [9.223, 6.937, 24.006], [4.926, 5.2, 16.875], [7.473, 9.69, 25.779], [5.726, 8.401, 25.4], [5.703, 5.586, 20.094], [2.228, 4.417, 23.816], [3.916, 8.306, 21.758], [3.977, 2.007, 25.838], [7.461, 3.029, 21.975], [0.305, 1.904, 18.355], [4.038, 3.046, 21.671], [9.229, 3.158, 25.404], [0.475, 0.573, 24.305], [5.731, 4.409, 23.819], [0.479, 2.007, 25.833], [3.983, 0.325, 22.166], [5.665, 0.438, 20.133], [7.394, 0.349, 22.166], [9.224, 8.402, 25.398], [9.044, 9.494, 21.764], [3.97, 9.691, 25.774], [7.474, 7.25, 25.826], [0.732, 9.904, 14.981], [0.463, 0.068, 22.027], [4.009, 5.547, 22.128], [7.334, 8.369, 21.973], [7.475, 5.818, 24.3], [7.383, 1.602, 20.518], [7.576, 5.542, 22.026], [10.314, 4.436, 16.879], [5.631, 9.527, 21.663], [2.123, 2.907, 20.059], [2.358, 9.632, 21.697], [3.972, 7.252, 25.826], [3.975, 4.447, 25.772], [2.263, 4.201, 21.681], [0.583, 1.57, 20.393], [0.471, 9.692, 25.77], [3.973, 5.82, 24.3], [7.376, 6.923, 20.5], [8.992, 0.171, 20.169], [7.479, 2.005, 25.841], [3.976, 0.573, 24.312], [0.477, 4.448, 25.767], [4.071, 6.866, 20.336], [5.729, 9.66, 23.821], [2.226, 6.94, 24.002], [5.729, 3.155, 25.406], [2.228, 1.687, 24.018], [5.784, 8.139, 20.07], [5.725, 6.934, 24.009], [9.415, 7.756, 20.821], [2.222, 9.663, 23.816], [9.227, 4.412, 23.816], [2.228, 3.159, 25.402], [5.728, 1.684, 24.024], [3.98, 1.842, 20.005], [0.501, 2.945, 21.94], [9.226, 1.688, 24.02], [7.477, 0.57, 24.313], [0.454, 5.555, 22.091], [0.429, 6.909, 18.146], [2.353, 0.405, 20.102], [2.224, 8.404, 25.395], [9.184, 2.621, 20.216], [5.742, 4.23, 21.684], [0.474, 5.822, 24.294], [7.48, 4.446, 25.774], [9.219, 9.663, 23.819], [9.284, 4.1, 21.722], [0.42, 6.584, 20.185], [0.476, 7.252, 25.822], [0.837, 0.677, 16.729], [9.646, 4.971, 19.824], [8.024, 7.615, 16.015], [8.647, 9.992, 13.578], [3.463, 7.402, 18.53], [10.44, 6.596, 12.457], [0.091, 9.609, 17.744], [4.148, 2.645, 18.176], [9.45, 4.143, 11.672], [2.348, 7.999, 16.147], [5.938, 3.031, 19.962], [9.028, 6.273, 16.993], [8.07, 6.969, 18.646], [2.407, 4.878, 17.406], [2.784, 5.316, 11.76], [1.274, 2.333, 15.518], [4.0, 1.502, 14.934], [9.02, 2.186, 16.268], [10.202, 3.426, 14.963], [0.988, 4.826, 14.074], [5.592, 7.195, 14.921], [7.162, 0.299, 15.879], [7.804, 4.61, 17.582], [1.913, 8.634, 18.07], [2.304, 5.595, 20.167], [1.613, 8.296, 20.311], [5.834, 3.851, 17.847], [7.926, 9.43, 17.985], [2.549, 10.484, 17.269], [9.266, 3.332, 18.247]]}, "structure_after_r2SCAN": {"cell_angstrom": [10.5, 10.5, 31.0], "elements": "O O Si O Si O O O O O Si Si O O O O O O O Si O O Si O O O O O Si O O O O Si O Si O Si O O Si O O O Si O O O Si O Si Si Si Si Si O O O O O O O O O Si Si Si Si O Si O Si O O O Hf O O O O O O O Hf Hf O O O O O Hf Hf O O O O O O Hf Hf O O Hf O Hf O O Hf Hf O Hf Hf O O Hf O Hf O O Hf O O O O O O Hf O Hf O O Hf O O O Hf O Hf Hf O O Hf Hf O Zr O O Ra O O O O O O O Zr O Ra Ra O Ra O Zr O Ra O O Zr O O Zr Ra O Zr", "tags": "111011001000011111000100110010101011101010011011010000000011000001111111212212121112222111212211112111111221122112221222212122221122111211222112111111111111111111111111111111", "positions_angstrom": [[2.207, 8.507, 13.401], [10.037, 4.347, 9.167], [1.321, 0.711, 9.202], [2.556, 7.418, 8.629], [9.564, 2.611, 11.975], [7.225, 2.213, 18.024], [2.048, 0.667, 7.802], [3.734, 3.728, 5.868], [1.336, 9.669, 9.72], [0.396, 8.59, 7.584], [4.088, 7.032, 8.279], [5.14, 9.681, 6.75], [4.251, 5.845, 7.191], [0.547, 1.971, 12.051], [9.069, 2.499, 13.525], [8.646, 6.394, 10.486], [0.42, 7.339, 10.006], [-0.107, 7.861, 14.593], [7.866, 5.01, 7.479], [4.957, 4.532, 6.553], [5.914, 10.472, 7.951], [10.349, 1.372, 8.996], [1.022, 4.642, 8.442], [4.654, 8.32, 7.489], [8.219, 10.467, 9.214], [2.242, 1.604, 10.189], [7.579, 8.41, 7.78], [7.849, 2.363, 8.219], [10.272, 6.378, 13.907], [9.134, 9.117, 5.708], [8.948, 5.659, 14.523], [1.551, 3.405, 7.53], [7.423, 4.255, 9.844], [1.189, 8.236, 8.932], [4.554, 9.645, 13.857], [9.73, 7.432, 11.109], [3.931, 8.726, 11.37], [7.139, 3.821, 8.299], [9.178, 8.794, 11.636], [9.204, 5.132, 5.336], [1.258, 8.784, 14.711], [6.347, 9.361, 5.674], [3.873, 10.435, 6.076], [2.103, 4.934, 9.532], [3.419, 9.458, 12.736], [7.524, 7.031, 5.593], [5.797, 7.079, 12.127], [8.63, 1.835, 10.892], [2.306, 0.413, 6.218], [2.981, 2.974, 12.497], [7.704, 5.474, 5.931], [7.001, 9.549, 8.774], [0.225, 5.644, 5.724], [2.143, 3.384, 5.988], [7.676, 8.526, 6.155], [5.615, 3.677, 7.77], [6.231, 4.824, 5.524], [2.024, 1.841, 5.485], [4.804, 6.813, 9.714], [6.085, 3.196, 15.918], [0.423, 7.21, 5.268], [0.58, 5.734, 7.318], [1.295, 9.807, 5.553], [1.266, 4.502, 5.159], [0.193, 8.676, 5.993], [5.307, 7.895, 10.863], [8.907, 4.832, 10.221], [8.762, 1.463, 9.278], [6.311, 8.93, 10.113], [7.214, 2.101, 16.324], [2.702, 0.403, 12.479], [2.162, 1.808, 11.789], [8.912, 7.265, 23.848], [4.69, 5.589, 16.771], [7.163, 10.018, 25.622], [5.416, 8.729, 25.242], [5.445, 5.942, 20.002], [1.917, 4.745, 23.658], [3.593, 8.658, 21.594], [3.667, 2.335, 25.68], [7.168, 3.345, 21.763], [0.09, 2.27, 18.226], [3.766, 3.395, 21.504], [8.919, 3.486, 25.246], [0.164, 0.901, 24.148], [5.421, 4.737, 23.661], [0.168, 2.335, 25.675], [3.677, 0.642, 22.069], [5.269, 0.759, 19.96], [7.078, 0.727, 22.03], [8.914, 8.73, 25.24], [8.7, 9.836, 21.521], [3.66, 10.019, 25.616], [7.164, 7.577, 25.668], [0.722, 10.31, 14.829], [0.1, 0.429, 21.769], [3.706, 5.887, 22.009], [7.018, 8.707, 21.921], [7.164, 6.146, 24.142], [7.049, 1.86, 20.272], [7.284, 5.845, 21.934], [9.985, 4.806, 16.847], [5.319, 9.876, 21.534], [1.897, 3.322, 19.878], [2.04, 9.979, 21.528], [3.662, 7.579, 25.668], [3.665, 4.774, 25.614], [2.002, 4.583, 21.528], [0.447, 1.986, 20.193], [0.16, 10.02, 25.612], [3.663, 6.148, 24.142], [7.123, 7.274, 20.466], [8.131, 0.123, 19.82], [7.169, 2.333, 25.683], [3.665, 0.901, 24.154], [0.166, 4.776, 25.609], [3.791, 7.206, 20.193], [5.418, 9.988, 23.663], [1.915, 7.267, 23.844], [5.419, 3.483, 25.248], [1.918, 2.015, 23.86], [5.513, 8.472, 20.008], [5.414, 7.261, 23.852], [9.155, 7.998, 20.894], [1.912, 9.991, 23.658], [8.917, 4.74, 23.658], [1.918, 3.487, 25.244], [5.418, 2.012, 23.867], [3.725, 2.244, 19.766], [0.278, 3.288, 21.798], [8.915, 2.016, 23.862], [7.166, 0.898, 24.155], [0.192, 5.872, 21.966], [0.146, 7.218, 18.06], [2.134, 0.773, 19.97], [1.914, 8.731, 25.237], [8.943, 2.739, 20.123], [5.478, 4.543, 21.52], [0.164, 6.15, 24.136], [7.169, 4.774, 25.616], [8.909, 9.99, 23.662], [9.007, 4.335, 21.582], [0.129, 6.917, 20.063], [0.165, 7.58, 25.664], [0.665, 1.012, 16.582], [9.354, 5.219, 19.75], [7.734, 7.883, 15.951], [8.536, 10.109, 13.609], [3.267, 7.871, 18.45], [10.475, 6.593, 12.335], [-0.123, 9.972, 17.564], [3.881, 2.983, 17.946], [9.458, 4.185, 11.637], [1.986, 8.214, 16.04], [5.63, 3.355, 19.782], [8.751, 6.684, 17.042], [7.853, 7.477, 18.649], [2.102, 5.287, 17.072], [2.691, 5.622, 11.718], [1.075, 2.759, 15.508], [3.911, 1.676, 14.759], [8.775, 2.594, 16.177], [9.994, 3.786, 14.891], [0.924, 5.301, 14.345], [5.569, 7.12, 14.608], [6.879, 0.702, 15.679], [7.523, 5.001, 17.629], [1.601, 8.969, 17.906], [2.023, 5.978, 20.03], [1.263, 8.65, 20.187], [5.578, 4.201, 17.656], [6.453, 9.575, 17.718], [2.365, 10.779, 17.154], [8.989, 3.635, 18.136]]}, "run_times": ["melt and quench of 2 cells with the learned potential PET-MAD, 64 runs (174 atoms): 2,303 to 6,166 s each on 4 vCPUs (AMD EPYC, Intel Xeon).", "r²SCAN relaxation, 127 runs (174 atoms): 258 to 2,136 s each on 16 vCPUs (AMD EPYC, Intel Xeon).", "HSE06 single point, 4 runs (174 atoms): 678 to 1,135 s each on 16 vCPUs (AMD EPYC)."]}